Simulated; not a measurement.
{"formula": "NaTmGeO4", "space_group": "Pnma", "property": "large polarons", "method": {"name": "r²SCAN, by Fröhlich's model and Feynman's solution of it, from the band masses, the Born charges and the vibrations at Γ", "program": "our DFT code", "known_error": "In our tests on six simple semiconductors and halides, the electrons' coupling lay within 20% of the value that follows from measurements in five (listed by Devreese, arXiv:cond-mat/0004497) and was half of it in CuCl (whose measured phonon we took from memory), and holes, edges of d or f bands and compounds of Pb, Bi or Po weren't tested; none of those tests used our PAW files with 4f in the core."}, "notes": ["With 4f held in the core, the band edges are those of the other electrons, and the real crystal may have a 4f level between them.", "Masses are in electron masses, at the polar phonons' energy from each band edge, and α is the Fröhlich coupling. The model leaves out short-range forces, which can trap a carrier whatever its α.", "Here k is in the reciprocal vectors of the cell that is given.", "The remaining notes are on the crystal's structure and ground state.", "Tm is calculated as trivalent, with its 4f electrons held in the core, so their moment and levels are left out. Its PAW file is pslibrary's, regenerated with an added f projector that was set by agreement with VASP.", "Tm's empty 4f level may really lie below the conduction band, and narrow the gap.", "The gap in r²SCAN is usually too narrow, unless a real 4f level lies inside it."], "structure": {"cell": {"a": 11.272, "b": 6.344, "c": 5.231}, "sites": [["Na", "4a", 0, 0, 0], ["Tm", "4c", 0.2233, 0.25, 0.4951], ["Ge", "4c", 0.4022, 0.25, 0.0535], ["O", "4c", 0.0468, 0.25, 0.3279], ["O", "4c", 0.3888, 0.25, 0.7248], ["O", "8d", 0.1752, 0.5402, 0.7091]], "relaxed_in": "r²SCAN", "starting_structure": "a calculated one from the Materials Project"}, "values": {"electron_frohlich_coupling": 2.01, "electron_polaron_binding_meV": 131, "electron_polaron_mass_m_e": 0.63, "hole_frohlich_coupling": 6.24, "hole_polaron_binding_meV": null, "hole_polaron_mass_m_e": null, "mean_longitudinal_polar_phonon_meV": 64}, "ground_state": {"method": "r²SCAN", "program": "our DFT code", "energy_above_hull_meV_per_atom": 0, "magnetic_order_without_4f_moments": "none"}, "notes_on_the_results": {"notes": ["ε∞ is 3.07 and ε₀ is 8.22, and 1/ε∞ − 1/ε₀, as a mean over directions, is 0.203. The longitudinal polar modes that screen most lie between 33 and 104 meV. One mean stands for them only roughly.", "Electrons, at Γ: the conductivity mass is 0.43, and α uses ⟨√m⟩² = 0.43. Summed over the polar modes, α is 2.01, and with a mean phonon of 64 meV the length √(ħ/2mω) is 11.8 Å. The polaron is bound by 131 meV, and its mass is 0.63.", "Holes, at the zone-boundary point k = (0.5, 0, 0.5): the conductivity mass is 3.2, and α uses ⟨√m⟩² = 4.3, over 2 bands. Summed over the polar modes, α is 6.24, and with a mean phonon of 64 meV the length √(ħ/2mω) is 3.7 Å. The polaron is bound by 451 meV, and its mass is 180. With the band's anisotropy, the coupling is taken to add to the polaron's mass as α = 8.86 would in a round band. The bands' mixing, which is left out, would make the polaron heavier. By direction and band, the masses run from about 1.4 to 21 or more, so one mass stands for them only roughly. The polaron's binding and mass count as no value, since so strongly coupled a carrier may well trap itself and hop, which a large polaron's model doesn't describe."]}, "run_times": {"this_property": ["Our DFT code, r²SCAN DFPT Γ-point phonons, permittivity and Born charges with their ground state (28 atoms, 24 k-points, 96-point k-mesh for the field's response in a reduced basis): 9.5 min on 16 vCPUs (AMD EPYC).", "Our DFT code, r²SCAN single point with band energies, 2 runs (28 atoms, 24 k-points, bands at 56 k-points): 15 to 17 s each on 16 vCPUs (AMD EPYC).", "Together these used 2.7 vCPU-hours."]}}